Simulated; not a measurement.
{"formula": "In3GeO6", "space_group": "Cmc2_1", "property": "plasma frequency and Fermi velocity", "method": {"name": "r²SCAN", "program": "The DFT code and BoltzTraP2 26.3.1", "known_error": "In our tests on 28 metals, its plasma frequencies missed the measured ones by 13% in the median and were mostly too high, most of all in the magnets Fe and FeSn, at 1.7 and 2.6 times the measured."}, "notes": ["BoltzTraP2 interpolated the bands from 360 irreducible k-points. The sums over the Fermi surface are at 300 K, without spin–orbit coupling. The plasma frequency is Drude's, unscreened. All electrons are taken to have one mean free path λ, which isn't calculated. Correlations that make electrons heavier are left out."], "values": {"plasma_frequency_eV": 3.12, "rms_fermi_velocity_1e5_m_per_s": 7.09, "resistivity_times_mean_free_path_1e-16_ohm_m2": 36.5, "lowest_plasma_frequency_eV": 2.79, "highest_plasma_frequency_eV": 3.59, "resistivity_times_mean_free_path_along_best_axis_1e-16_ohm_m2": 28.9, "resistivity_times_mean_free_path_along_worst_axis_1e-16_ohm_m2": 43.7}, "structure": {"cell": {"a": 8.679, "b": 10.659, "c": 5.596}, "sites": [["In", "4a", 0, 0.0873, 0], ["In", "8b", 0.2068, 0.3834, 0.0292], ["Ge", "4a", 0, 0.3335, 0.5355], ["O", "4a", 0, 0.2775, 0.8451], ["O", "4a", 0, 0.4984, 0.5668], ["O", "8b", 0.163, 0.0093, 0.2584], ["O", "8b", 0.1644, 0.2794, 0.3796]], "relaxed_in": "r²SCAN", "starting_structure": "a calculated one from the Alexandria database"}, "ground_state": {"method": "r²SCAN", "program": "dft", "energy_above_hull_meV_per_atom": 131, "magnetic_order": "none"}, "notes_on_the_results": {"notes": ["The plasma frequency is 3.59 eV along c, 2.94 along b and 2.79 along a, with a root mean square of 3.12.", "The resistivity times λ is 28.9 × 10⁻¹⁶ Ω m² along c, 40.6 along b and 43.7 along a, with a harmonic mean of 36.5."]}, "run_times": {"this_property": ["r²SCAN single point with band energies, 5 runs (20 atoms, 180 k-points): from 16 s (bands at 58 k-points) to 41 s (bands at 360 k-points) on 16 vCPUs (AMD EPYC), summing to 2.8 min.", "BoltzTraP2, band interpolation and Boltzmann transport, 3 runs (20 atoms, 3 bands): from 4 s (58 irreducible k-points) to 4 s (360 irreducible k-points) on 4 vCPUs (Intel Xeon), summing to 12 s.", "Together these used 45 vCPU-minutes."]}}